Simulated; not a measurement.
{"formula": "Hf4AlC2N", "space_group": "P6_3/mmc", "property": "relaxed structure and formation energy", "method": {"name": "r²SCAN", "program": "dft", "known_error": "On alloys and other crystals with few anions or none in our tests, it missed measured formation enthalpies by 0.05 eV per atom and volumes by 1.5% on average. Its competing phases and elements may have used any of our builds. Put on one zero, their energies agreed within 0.13 meV per atom in nine of ten, but about one magnetic run in fifty ended in another state."}, "notes": ["A learned potential took the relaxation's first steps, and DFT finished it. No distortion of lower symmetry was looked for, except any that an order of spins or orbitals brings, so the crystal may be unstable against one.", "The values with spin–orbit coupling rest on a further run, with no atom moved. All the others leave it out.", "The hull is built from a list of measured and predicted phases of these elements, in the same method. Most of those were relaxed by a learned potential and then loosely by DFT, which in a few left the potential's cell as it was.", "In our tests the cohesive energies of 22 transition metals missed by 0.4 eV per atom on average, and a compound carries its elements' errors in proportion.", "The states at the Fermi level are averaged over about 0.1 eV.", "A label such as Hf1 counts that element's sites, in the structure's order.", "Our list of phases has no other structure of this formula, so none was compared."], "values": {"formation_energy_eV_per_atom": -1.164, "energy_above_hull_meV_per_atom": 25, "cohesive_energy_eV_per_atom": 7.3, "band_gap_eV": 0.0, "states_at_fermi_level_per_eV_per_atom": 0.37, "unenhanced_sommerfeld_coefficient_mJ_per_K2_per_mol_of_atoms": 0.87, "density_g_per_cm3": 11.36, "volume_Å3_per_atom": 14.23, "magnetic_order": "none", "formation_energy_with_spin_orbit_eV_per_atom": -1.164, "band_gap_with_spin_orbit_eV": 0.0, "states_at_fermi_level_with_spin_orbit_per_eV_per_atom": 0.36, "dimensions_of_bonding": 3, "is_polar": false, "nearest_neighbours_Å": {"Hf–C": 2.26, "Hf–N": 2.31, "Hf–Al": 2.98}, "neighbours": {"Hf1": "3 C at 2.26 Å, 3 Al at 2.98 Å and 9 Hf (3 at 3.18 and 6 at 3.25 Å)", "Hf2": "3 C at 2.29 Å, 3 N at 2.31 Å and 12 Hf (3 at 3.18, 6 at 3.25 and 3 at 3.29 Å) [HfC₃N₃ octahedron]", "Al": "6 Hf at 2.98 Å and 6 Al at 3.25 Å [anticuboctahedron]", "C": "6 Hf (3 at 2.26 and 3 at 2.29 Å)", "N": "6 Hf at 2.31 Å"}, "lowest_mixture_of_other_formulas": [{"formula": "Hf3C2N", "space_group": "Immm", "share_of_atoms": 0.75, "formation_energy_eV_per_atom": -1.428, "structure_is_from": "Alexandria"}, {"formula": "Hf6Al7", "space_group": "R-3m", "share_of_atoms": 0.163, "formation_energy_eV_per_atom": -0.489, "structure_is_from": "Alexandria"}, {"formula": "Hf4Al3", "space_group": "P6/mmm", "share_of_atoms": 0.087, "formation_energy_eV_per_atom": -0.446, "structure_is_from": "the Materials Project"}], "energy_above_that_mixture_meV_per_atom": 25}, "structure": {"cell": {"a": 3.249, "c": 24.906}, "sites": [["Hf", "4e", 0, 0, 0.1572], ["Hf", "4f", "1/3", "2/3", 0.0543], ["Al", "2c", "1/3", "2/3", 0.25], ["C", "4f", "1/3", "2/3", 0.6067], ["N", "2a", 0, 0, 0]], "relaxed_in": "r²SCAN", "before_relaxation": {"source": "a calculated one, made by putting other elements into a structure from the Materials Project or the Crystallography Open Database and relaxing it with the learned potential PET-OMat", "space_group": "P6_3/mmc", "cell": {"a": 3.258, "c": 25.049}, "sites": [["Hf", "4e", 0, 0, 0.1558], ["Hf", "4f", "1/3", "2/3", 0.0535], ["Al", "2c", "1/3", "2/3", 0.25], ["C", "4f", "1/3", "2/3", 0.6063], ["N", "2a", 0, 0, 0]]}}, "notes_on_the_results": {"notes": ["Through its 3 C, Hf1 shares edges with 3 Hf, and corners with 9 Hf (Hf–C–Hf 92 to 179°). Through its 3 C and 3 N, Hf2 shares edges with 12 Hf, and corners with 6 Hf (Hf–C/N–Hf 179 to 180°). That count leaves out Al.", "The formation energy is relative to hcp Hf, fcc Al, graphite and N₂ molecules.", "No lower state came from starting with parallel or opposed spins."]}, "run_times": {"relaxation_and_ground_state": ["The learned potential PET-MAD, first guess at the structure, which DFT may not use (16 atoms): 14 s on 4 vCPUs (AMD EPYC).", "r²SCAN single point, 11 runs: from 10 s (16 atoms, 288 k-points, light settings) to 2.3 min (32 atoms, 144 k-points, spin-polarised, light settings) on 4 vCPUs, summing to 7.4 min.", "r²SCAN single point (32 atoms, 144 k-points, spin-polarised, light settings): 5 s on one H100 GPU.", "r²SCAN relaxation, 2 runs (16 atoms): 23 s (288 k-points, 5 steps) and 49 s (450 k-points, 4 steps) on 4 vCPUs.", "r²SCAN single point with band energies (16 atoms, 288 k-points, bands at 106 k-points): 34 s on 4 vCPUs (Intel Xeon 6975P-C).", "r²SCAN single point with density of states (16 atoms, 162 k-points, 1,296-point k-mesh for the density of states): 78 s on 4 vCPUs (Intel Xeon Platinum 8175M).", "r²SCAN+SOC single point with density of states (16 atoms, 162 k-points, 1,296-point k-mesh for the density of states): 5 s on one H100 GPU.", "Together these used 43 vCPU-minutes and 10 s of an H100."]}}